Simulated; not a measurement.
{"formula": "KLuW2O8", "space_group": "C2/c", "property": "the optical frequencies, with the atoms that move in each", "method": {"name": "lattice dynamics at Γ, starting from the crystal as relaxed in r²SCAN+D4", "program": "our DFT code", "run_in": "r²SCAN+D4", "as_run": ["Our DFT code calculated the vibrations at Γ from displacements in r²SCAN+D4, for the relaxed crystal."], "in_general": "The harmonic frequencies at the zone centre of the primitive cell are calculated in the ground state's own method and magnetic order, for a metal or an insulator. They leave out the longitudinal shift, anharmonicity and the rest of the zone, so they can't show that a crystal is stable. Against 15 or more crystals' measurements, r²SCAN's and HSE06's highest frequency was typically 2 or 3% off, more if soft. Our DFT code gives the force constants, or VASP the forces on displaced atoms, from which our own scripts take them. The scripts impose the crystal's symmetry and the acoustic sum rule, and find the modes."}, "notes": ["Our DFT code calculated the vibrations at Γ from displacements in r²SCAN+D4, for the relaxed crystal."], "structure": {"cell": {"a": 10.589, "b": 10.215, "c": 7.468, "beta": 130.78}, "sites": [["K", "4e", 0, 0.201, 0.25], ["Lu", "4e", 0, 0.7727, 0.25], ["W", "8f", 0.1981, 0.4996, 0.2355], ["O", "8f", 0.0224, 0.3902, 0.9678], ["O", "8f", 0.1244, 0.0841, 0.688], ["O", "8f", 0.1923, 0.4234, 0.4454], ["O", "8f", 0.2212, 0.1583, 0.1213]], "relaxed_in": "r²SCAN+D4", "starting_structure": "a measured one from the Crystallography Open Database"}, "values": {"lowest_optical_vibration_at_Γ_in_cm⁻¹": 64, "highest_vibration_at_Γ_without_the_longitudinal_shift_in_cm⁻¹": 944}, "notes_on_the_results": {"notes": ["Optical vibrations at Γ in cm⁻¹, each with the element that has the largest share of its kinetic energy: 64 (56% Lu), 88 (81% W), 98 (48% Lu), 101 (50% W), 104 (45% W), 110 (60% Lu), 112 (51% W), 113 (53% Lu), 116 (84% K), 122 (55% W), 131 (47% K), 132 (81% K), 145 (71% K), 148 (70% W), 159 (49% K), 159 (70% K), 163 (89% O), 172 (67% W), 176 (82% O), 182 (83% O), 189 (46% W), 198 (48% W), 206 (92% O), 222 (42% W), 226 (49% O), 238 (93% O), 238 (88% O), 263 (64% O), 264 (86% O), 285 (81% O), 286 (91% O), 291 (99% O), 301 (96% O), 302 (95% O), 305 (99% O), 319 (90% O), 329 (95% O), 347 (93% O), 351 (95% O), 352 (86% O), 371 (89% O), 374 (94% O), 381 (94% O), 399 (93% O), 409 (88% O), 422 (96% O), 430 (96% O), 439 (98% O), 442 (99% O), 455 (99% O), 465 (88% O), 528 (100% O), 532 (100% O), 605 (91% O), 623 (91% O), 680 (98% O), 685 (98% O), 728 (95% O), 751 (95% O), 763 (93% O), 775 (93% O), 780 (92% O), 782 (92% O), 812 (91% O), 841 (93% O), 886 (99% O), 917 (97% O), 930 (98% O), 944 (97% O). In a polar crystal these are the transverse frequencies.", "Each element's frequency in cm⁻¹, if one of its atoms moved in every primitive cell, all in step, with the other atoms held, as a root mean square over sites and directions: K 137, Lu 140, W 270 and O 525. The root mean square of all the frequencies at Γ, with the three acoustic ones as zero, is 446 cm⁻¹."]}, "run_times": {"this_calculation": ["Our DFT code, r²SCAN+D4 finite-difference Γ-point phonons with their ground state (24 atoms, 3×3×3 k-mesh): 2.9 min on 16 vCPUs (Intel Xeon)."]}}